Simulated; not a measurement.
{"formula": "EuIrGe3", "space_group": "I4mm", "property": "Mössbauer parameters", "of": {"nucleus": "151Eu"}, "method": {"name": "r²SCAN", "program": "dft", "known_error": "In our tests its isomer shifts missed 26 measured ones by 1.3 mm/s on average, of a range of 14."}, "notes": ["The parameters are for atoms at rest. Velocities are for the γ ray of 21.54 keV. The coupling is eQVzz, for the ground level's tabulated quadrupole moment Q of +903 mb (Stone, IAEA, INDC(NDS)-0833, 2021).", "The isomer shift is against EuF₃, from the density at the nucleus by a straight line that is fitted to the measured shifts of 26 sites. It spreads the shifts of Eu(II) about half as widely again as they are measured. For Eu(III) it has held only in oxides and a fluoride. Beside Cl and Br, r²SCAN left that ion partly divalent, and its shift 4 mm/s too low. We haven't compared this nucleus's calculated couplings with measured ones.", "Spin–orbit coupling is left out, which can move the gradients at and beside Eu and Ir. In our tests it moved some heavy elements' by next to nothing, and Bi's in Bi₂Se₃ by over half.", "The gradients are those of the magnetic state, whose order, uneven filling of the orbitals or slight distortion can give a site a gradient or an asymmetry that the structure's symmetry forbids.", "In a metal, Eu that is really trivalent or of intermediate valence can come out too nearly divalent, with a shift that is several mm/s too low.", "The remaining notes are on the crystal's structure and ground state.", "r²SCAN puts Eu's filled 4f levels too high, which narrows the gap of a compound of divalent Eu or closes it, and its volume can be 5% too small.", "r²SCAN can choose the wrong magnetic order in a metal."], "values": {"sites": {"Eu": {"isomer_shift_mm_per_s": -9.8, "quadrupole_coupling_mm_per_s": 3.68, "Vzz_1e21_V_per_m2": 2.93, "asymmetry": 0.01, "Vzz_axis": "along c (towards a neighbouring Ir)"}}}, "structure": {"cell": {"a": 4.426, "c": 10.055}, "sites": [["Eu", "2a", 0, 0, 0], ["Ir", "2a", 0, 0, 0.346], ["Ge", "2a", 0, 0, 0.5831], ["Ge", "4b", 0, 0.5, 0.2414]], "relaxed_in": "r²SCAN", "starting_structure": "a calculated one from the Materials Project"}, "ground_state": {"method": "r²SCAN", "program": "dft", "energy_above_hull_meV_per_atom": 0, "magnetic_order": "antiferromagnetic"}, "notes_on_the_results": {"notes": ["No hyperfine field is given, since in our tests at Eu and Gd its contact part was 3 to 8 times the whole measured field.", "The remaining notes are on the crystal's structure and ground state.", "Spin–orbit coupling takes the ground state's density of states at the Fermi level from 0.46 to 0.58 per eV per atom."]}, "run_times": {"this_property": ["r²SCAN single point with electric field gradients, 2 runs (10 atoms, spin-polarised): 4.7 min (2,304 k-points) and 5.1 min (960 k-points) on 16 vCPUs."]}}